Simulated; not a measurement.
{"property": "core-level binding energies and their shifts (XPS)", "surface": "bare β-Si₃N₄(0001)", "species": "SiHMe3 (trimethylsilane), after a reaction on the surface. It is split into C2H7Si (bonded to the surface's N and Si) and CH3 (bonded to the surface's Si). Within the adsorbate 1 Si–C bond opened.", "structure_from": "r²SCAN+rVV10 in our DFT code relaxed it, after a search with a learned potential. That search was for the whole adsorbate and met this product on the way, so other products may lie lower, and the barrier to it wasn't calculated. In that functional it lies at -4.33 eV from the clean slab and the free adsorbate.", "series": ["Core levels of the products of the adsorption of trimethylsilyl compounds, Me3SiX, on bare β-Si₃N₄(0001), changing the group X", "Core levels of the products of the adsorption of the methylsilanes on bare β-Si₃N₄(0001), changing the number of methyl groups", "Core levels of the products of the adsorption of SiHMe3 on β-Si₃N₄(0001), changing how the surface is ended"], "slab": "The slab was cut from the bulk crystal, with five atomic planes. Its lowest layers are held at the bulk's places, and their cut bonds are capped with H. Its top was annealed with the learned potential PET-MAD-S 1.6, and r²SCAN+rVV10 then chose among several forms. Here its cell has 46 Si, 60 N, 28 H and 3 C in all, on 1.50 nm², which makes 0.67 of the added species per nm². This is the cleaved face, whose threefold Si and twofold N atoms have states in the gap. The crystal's own narrow channels run straight through the slab, to its held back. The clean face is metastable, as a rearranged form of a slab of 123 atoms lies about 1.5 eV lower in r²SCAN+rVV10.", "definition": "A binding energy is the energy that takes one electron out of that atom's core shell, with the other electrons relaxed and the nuclei held, as in the main line of an X-ray photoelectron spectrum (XPS). It counts from the clean face's vacuum level, with the substrate's own lines held where they are on the clean face, as spectra are aligned in practice. A measured spectrum counts from the sample's Fermi level, and so lies several eV lower, so it's the distances between the lines here, the substrate's included, that compare with one. A shift is this line less the other, so that a positive one is a higher binding energy. Its initial-state part is the change in the depth of the shell's Kohn–Sham level without a hole, and its final-state part is the rest, which is negative where the hole is better screened. Satellites, multiplets and vibrations are left out.", "method": "Plane-wave PAW DFT in VASP 6.6.1, in r²SCAN, HSE06 and PBEsol, all on that one structure, with a cutoff of 450 eV, real-space projectors, Gaussian smearing of 0.05 eV, the Γ point, and the Coulomb kernel cut off across the vacuum. The PAW files are Si_GW, N_GW, H and C. Each energy is the difference of two self-consistent total energies, with and without the hole (ΔSCF). The hole is spherical and has no spin, and the rest of the core is frozen. The runs have no spin. The electron leaves the slab. Our own classical correction turns the thin slab, with a hole in every cell, into a thick solid with one hole. It treats the hole as a charge in a layered dielectric (after Komsa and Pasquarello, Phys. Rev. Lett. 110, 095505, 2013), whose permittivity is the slab's own answer to a field in r²SCAN. With a hole the bands' fillings are held, with few or no empty bands, so VASP's warnings of too few bands and of their order are expected. The energy is minimised until a step gains under 3 meV, or for at most 16 steps (twice, if those still gain over 30), in PBEsol from the ground state's orbitals, and then in each other functional from the last one's. That aims at the state which grows out of the ground state, though where the hole pulls an empty level down, electrons can drift into it. Charges are Bader's, from critic2, and count the hole's own. They're only a rough guide to a shift, since a hole makes its atom's basin swell, and the border between two atoms of one element moves easily. So a species' gain of Bader electrons overstates what the hole draws from the slab, most of all where its atom is bonded to the surface. A bond here is a distance within about 0.4 Å of the sum of two covalent radii. For H that is 0.3 Å, so a line's fragment may be named without an H that bridges to the surface.", "scale": "The calculation gives only differences, so each functional is made to match one measured line of each element, which no shift depends on: Si 2p3/2 at 107.1 eV in SiH4 gas (our estimate from the 107.3 eV that Ozaki et al., 2016 give for Si 2p, which we take for the doublet's centre); C 1s at 290.84 eV in CH4 gas (as given by Wang and Chong, 2025); N 1s at 405.52 eV in NH3 gas (as given by Jana and Herbert, 2023).", "known_errors": "Our lab check was on OH, water and small molecules on oxides, half of them on TiO₂. r²SCAN missed 14 measured shifts between two lines of one element in one sample by 0.30 eV on average, or 11% of their mean size (HSE06 by 0.31 eV and PBEsol by 0.29 eV), and by 1.1 at most, and had the right sign in 14 of the 14 of 0.2 eV or more. It missed 4 distances between lines of unlike elements by 0.34 eV on average, or 0.16% (HSE06 by 0.26 eV and PBEsol by 0.53 eV), and by 0.5 at most. That met our own marks. It had no case like this one, with such a species on this sort of substrate, so these values' errors may be larger. On the molecules by which we chose the PAW files, r²SCAN's shifts differed on average from those of all-electron PySCF, whose whole core relaxes, by 0.18 eV for Si (7%; 6 molecules; 0.11 eV in the final-state part alone), 0.05 eV for C (1%; 10 molecules; 0.03 eV in the final-state part alone) and 0.04 eV for N (1%; 8 molecules; 0.02 eV in the final-state part alone). In tests on a few insulators and semiconductors, a line moved by 0.03 eV on average and 0.16 at most with the holes twice as far apart, at the same coverage (21 holes, in PBEsol); by 0.03 eV on average and 0.10 at most with a thicker slab (9 holes, in PBEsol); by 0.01 eV on average and 0.08 at most with a finer k-mesh (15 holes, in PBEsol); by 0.03 eV on average and 0.13 at most with a cutoff of 600 eV and exact projectors (9 holes, in r²SCAN). Between our thin slabs of one compound, the distance of the substrate's own lines from each other varies by up to about 0.4 eV (0.7 in SrTiO₃). No shift of a surface species from a free molecule was checked against measurements, and such a one also has the error of the face's vacuum level. The lines are for this coverage, and include the field of the species in the other cells. In three PBEsol tests outside metals, a quarter of the coverage moved a line by 0.14 to 0.37 eV, or 14 to 27% of the species' change to the vacuum level. A line also depends on its structure: bonds 0.02 Å shorter moved one molecule's Hf 4f by 0.22 eV.", "substrate": {"about": "Its own lines are of a hole on one atom near the clean slab's middle, which is only 3 Å under its outermost atoms, moved by their initial-state shifts to the mean of that element's atoms there.", "binding_energy_eV": {"Si 2p3/2": {"r²SCAN": 106.81, "HSE06": 106.81, "PBEsol": 106.73}, "N 1s": {"r²SCAN": 402.64, "HSE06": 402.66, "PBEsol": 402.81}}, "standard_deviation_of_those_atoms'_levels_in_r²SCAN_eV": {"Si": 0.15, "N": 0.25}, "electronic_permittivity_in_the_slab's_middle_in_r²SCAN": 4.3, "change_of_the_vacuum_level_from_the_clean_face's_in_r²SCAN_eV": -0.79}, "lines": [{"line": "Si 2p3/2", "atom": "Si1", "which_is": "Si in C2H7Si, bonded to H and 2 C, and to N of the surface", "atoms_like_it_with_itself": 1, "bond_lengths_ang": {"H": [1.6], "C": [1.84, 1.85], "surface N": [1.72]}, "height_over_the_clean_face's_outermost_heavy_atom_ang": 1.3, "binding_energy_eV": {"r²SCAN": 107.28, "HSE06": 107.37, "PBEsol": 107.2}, "shifts": [{"from": "the substrate's own line", "eV": {"r²SCAN": 0.47, "HSE06": 0.56, "PBEsol": 0.47}, "initial-state_part_in_r²SCAN_eV": 0.42, "final-state_part_in_r²SCAN_eV": 0.05}, {"from": "free SiHMe3's Si bonded to H and 3 C", "eV": {"r²SCAN": 1.31, "HSE06": 1.39, "PBEsol": 1.2}, "initial-state_part_in_r²SCAN_eV": 2.79, "final-state_part_in_r²SCAN_eV": -1.48}], "in_r²SCAN": {"bader_charge_without_and_with_the_hole_e": [2.81, 2.06], "species'_gain_of_bader_electrons_with_the_hole": 0.46, "correction_for_the_hole's_images_already_included_eV": 2.07}}, {"line": "C 1s", "atom": "C2", "which_is": "C in CH3, bonded to 3 H, and to Si of the surface", "atoms_like_it_with_itself": 1, "bond_lengths_ang": {"H": [1.08, 1.09, 1.09], "surface Si": [1.84]}, "height_over_the_clean_face's_outermost_heavy_atom_ang": 1.4, "binding_energy_eV": {"r²SCAN": 289.24, "HSE06": 289.25, "PBEsol": 289.32}, "shifts": [{"from": "free SiHMe3's C bonded to 3 H and Si", "eV": {"r²SCAN": -0.68, "HSE06": -0.69, "PBEsol": -0.66}, "initial-state_part_in_r²SCAN_eV": 0.68, "final-state_part_in_r²SCAN_eV": -1.36}], "in_r²SCAN": {"bader_charge_without_and_with_the_hole_e": [-0.8, -1.46], "species'_gain_of_bader_electrons_with_the_hole": 0.25, "correction_for_the_hole's_images_already_included_eV": 2.07}}, {"line": "C 1s", "atom": "C3", "which_is": "C in C2H7Si, bonded to 3 H and Si", "atoms_like_it_with_itself": 2, "bond_lengths_ang": {"H": [1.09, 1.09, 1.1], "Si": [1.84]}, "height_over_the_clean_face's_outermost_heavy_atom_ang": 2.0, "binding_energy_eV": {"r²SCAN": 289.91, "HSE06": 289.94, "PBEsol": 289.93}, "shifts": [{"from": "free SiHMe3's C bonded to 3 H and Si", "eV": {"r²SCAN": -0.02, "HSE06": 0.0, "PBEsol": -0.05}, "initial-state_part_in_r²SCAN_eV": 1.29, "final-state_part_in_r²SCAN_eV": -1.31}], "in_r²SCAN": {"bader_charge_without_and_with_the_hole_e": [-0.81, -1.43], "species'_gain_of_bader_electrons_with_the_hole": 0.17, "range_of_the_like_atoms'_initial-state_shifts_from_this_one_eV": [0.0, 0.23], "correction_for_the_hole's_images_already_included_eV": 2.17}}, {"line": "Si 2p3/2", "atom": "Si4", "which_is": "surface Si bonded to 3 N, and to C of the species", "atoms_like_it_with_itself": 1, "bond_lengths_ang": {"N": [1.74, 1.75, 1.81], "species C": [1.84]}, "height_over_the_clean_face's_outermost_heavy_atom_ang": -0.2, "binding_energy_eV": {"r²SCAN": 107.14, "HSE06": 107.16, "PBEsol": 107.06}, "shifts": [{"from": "the substrate's own line", "eV": {"r²SCAN": 0.33, "HSE06": 0.35, "PBEsol": 0.33}, "initial-state_part_in_r²SCAN_eV": 0.25, "final-state_part_in_r²SCAN_eV": 0.08}], "in_r²SCAN": {"bader_charge_without_and_with_the_hole_e": [2.99, 2.61], "correction_for_the_hole's_images_already_included_eV": 1.92}}, {"line": "N 1s", "atom": "N5", "which_is": "surface N bonded to 2 Si, and to Si of the species", "atoms_like_it_with_itself": 1, "bond_lengths_ang": {"Si": [1.75, 1.78], "species Si": [1.72]}, "height_over_the_clean_face's_outermost_heavy_atom_ang": -0.2, "binding_energy_eV": {"r²SCAN": 403.43, "HSE06": 403.46, "PBEsol": 403.55}, "shifts": [{"from": "the substrate's own line", "eV": {"r²SCAN": 0.8, "HSE06": 0.8, "PBEsol": 0.74}, "initial-state_part_in_r²SCAN_eV": 0.73, "final-state_part_in_r²SCAN_eV": 0.07}], "in_r²SCAN": {"bader_charge_without_and_with_the_hole_e": [-2.3, -1.72], "correction_for_the_hole's_images_already_included_eV": 1.94}}, {"line": "Si 2p3/2", "atom": "Si6", "which_is": "surface Si bonded to 3 N and H", "atoms_like_it_with_itself": 1, "bond_lengths_ang": {"N": [1.61, 1.73, 1.78], "H": [1.62]}, "height_over_the_clean_face's_outermost_heavy_atom_ang": -0.4, "binding_energy_eV": {"r²SCAN": 106.96, "HSE06": 107.04, "PBEsol": 106.86}, "shifts": [{"from": "the substrate's own line", "eV": {"r²SCAN": 0.15, "HSE06": 0.22, "PBEsol": 0.13}, "initial-state_part_in_r²SCAN_eV": 0.23, "final-state_part_in_r²SCAN_eV": -0.08}], "in_r²SCAN": {"bader_charge_without_and_with_the_hole_e": [2.96, 2.74], "correction_for_the_hole's_images_already_included_eV": 1.88}}], "agreement_of_the_functionals": {"shifts_whose_sign_they_agree_on": 6, "shifts_whose_sign_they_disagree_on": 0, "other_shifts_within_0.1_eV_of_zero_in_one_or_more": 1, "their_mean_span": "0.07 eV, or 14% of the shifts' mean size"}, "clean_face's_top_atoms'_binding_energies_in_r²SCAN_eV": ["N bonded to 3 Si, 0.0 Å deep: 404.16", "Si bonded to 3 N, 0.5 Å deep: 107.24", "N bonded to 2 Si, 0.2 Å deep: 401.74", "Si bonded to 4 N, 1.6 Å deep: 106.64", "N bonded to 3 Si, 1.7 Å deep: 402.12", "N bonded to 3 Si, 1.7 Å deep: 402.98"], "structure": {"about": "In Å, with z along the outward normal. The atoms with lines are numbered, and the rest of the species and the slab's nearest atoms follow.", "cell_ang": [[13.158, 0.0, 0.0], [-6.579, 11.395, 0.0], [0.0, 0.0, 21.0]], "atoms": ["Si1 0.00 0.00 0.00", "C2 3.32 -0.67 0.13", "C3 -0.77 1.51 0.72", "Si4 2.66 0.08 -1.42", "N5 0.91 0.21 -1.45", "Si6 -1.51 -1.98 -1.63", "H -1.25 -0.86 -0.48", "H 2.91 -1.65 0.38", "H 3.16 0.03 0.95", "H 4.39 -0.78 -0.01", "C 0.50 -1.22 1.30", "H 0.80 -2.17 0.86", "H -0.40 -1.39 1.90", "H 1.29 -0.87 1.96", "H -1.64 1.24 1.32", "H -0.03 1.98 1.38", "H -1.06 2.23 -0.04", "N -0.74 -3.39 -1.50", "N -1.10 -1.01 -3.00", "N 3.11 -0.64 -2.93", "Si -0.03 0.36 -2.95", "N -3.25 -2.05 -1.29", "N 3.33 1.76 -1.32", "N 5.83 0.40 -1.52", "N -0.78 4.15 -1.49", "N 3.38 -3.11 -1.52", "N -3.26 0.77 -1.49", "Si -1.50 -1.86 -4.45", "Si -0.37 -4.25 -2.88", "N -1.04 1.75 -2.89", "Si 5.00 1.74 -1.76", "Si -4.06 -0.59 -1.74", "N 0.93 0.32 -4.40", "Si 2.66 0.15 -4.41", "Si 3.82 -2.25 -2.90", "Si -4.10 -3.48 -1.75", "Si -0.34 3.34 -2.90", "Si 2.55 3.20 -1.78", "N -0.78 -3.43 -4.42", "N 1.38 3.05 -2.99", "N -3.24 -2.04 -4.42"]}, "run_times": ["the ground state of a slab in VASP, in PBEsol and then r²SCAN and then HSE06, with its answer to a field (137 atoms): 1,491 s on 16 vCPUs (AMD EPYC).", "a core hole of a slab in VASP, in PBEsol and then r²SCAN and then HSE06, 6 runs (137 atoms): 660 to 1,016 s each on 16 vCPUs (AMD EPYC, Intel Xeon)."]}